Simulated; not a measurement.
{"formula": "K2HgSnSe4", "space_group": "I-42m", "property": "Mössbauer parameters", "of": {"nucleus": "119Sn"}, "method": {"name": "r²SCAN+rVV10", "program": "dft", "known_error": "In our tests its isomer shifts missed 27 measured ones by 0.12 mm/s on average, and its splittings were typically a quarter off, and too large for tin(II)."}, "notes": ["The parameters are for atoms at rest. Velocities are for the γ ray of 23.87 keV. The splitting has the sign of eQVzz, for the excited level's tabulated quadrupole moment Q of −132 mb (Stone, IAEA, INDC(NDS)-0833, 2021).", "The isomer shift is against CaSnO₃ or SnO₂, from the density at the nucleus by a straight line that is fitted to the measured shifts of 27 sites. How well it ranks similar crystals hasn't been tested.", "Spin–orbit coupling is left out, which can move the gradients at and beside Hg and Sn. In our tests it moved some heavy elements' by next to nothing, and Bi's in Bi₂Se₃ by over half.", "The remaining notes are on the crystal's structure and ground state.", "The gap in r²SCAN+rVV10 is typically 20 to 30% too narrow, by our tests."], "structure": {"cell": {"a": 8.007, "c": 6.994}, "sites": [["K", "4c", 0, 0.5, 0], ["Hg", "2a", 0, 0, 0], ["Sn", "2b", 0, 0, 0.5], ["Se", "8i", 0.1743, 0.1743, 0.2685]], "relaxed_in": "r²SCAN+rVV10", "starting_structure": "a measured one from the Crystallography Open Database"}, "values": {"sites": {"Sn": {"isomer_shift_mm_per_s": 1.58, "quadrupole_splitting_mm_per_s": 0.18, "Vzz_1e21_V_per_m2": -2.2, "asymmetry": 0, "Vzz_axis": "along c"}}}, "ground_state": {"method": "r²SCAN+rVV10", "program": "dft", "energy_above_hull_meV_per_atom": 0, "magnetic_order": "none"}, "notes_on_the_results": {"notes": ["By Löwdin's projections, Sn's valence shell holds 1.26 s and 2.10 p electrons, of which the p orbital along the axis of Vzz holds 0.70 electrons, and the two across it 0.70 each on average. These counts move charge from anions to cations, so they compare only between sites with like neighbours, and to about 0.03 electron. In our tests an imbalance of under 0.2 electron followed the gradient poorly. In a few test crystals an s electron was worth about +3.6 mm/s of shift, and a p electron −0.4."]}, "run_times": {"this_property": ["r²SCAN+rVV10 single point with electric field gradients (8 atoms, 192 k-points): 25 s on 4 vCPUs (AMD EPYC).", "r²SCAN+rVV10 single point (8 atoms, 192 k-points): 35 s on 4 vCPUs (AMD EPYC).", "Together these used 4.0 vCPU-minutes."]}}